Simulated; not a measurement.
{"formula": "YFe6Zn6", "space_group": "Immm", "property": "relaxed structure and formation energy", "method": {"name": "r²SCAN", "program": "dft", "known_error": "On magnetic metals in our tests, it missed measured formation enthalpies by 0.08 eV per atom and volumes by 2% on average. Its competing phases and elements may have used any of our builds. Put on one zero, their energies agreed within 0.13 meV per atom in nine of ten, but about one magnetic run in fifty ended in another state."}, "notes": ["A learned potential took the relaxation's first steps, and DFT finished it. No distortion of lower symmetry was looked for, except any that an order of spins or orbitals brings, so the crystal may be unstable against one.", "The hull is built from a list of measured and predicted phases of these elements, in the same method. Most of those were relaxed by a learned potential and then loosely by DFT, which in a few left the potential's cell as it was.", "In our tests the cohesive energies of 22 transition metals missed by 0.4 eV per atom on average, and a compound carries its elements' errors in proportion.", "The states at the Fermi level are averaged over about 0.1 eV.", "A label such as Fe1 counts that element's sites, in the structure's order.", "The formation energy is relative to hcp Y (ferromagnetic in r²SCAN, unlike the real metal; the moments lower that metal by about 40 meV per Y atom), ferromagnetic bcc Fe and hcp Zn.", "Our list of phases has no other structure of this formula, so none was compared.", "r²SCAN puts the magnetic metals Cr, Fe and Co too low in energy beside many of their compounds, so one that has been made can seem unstable, most of all where that element is among its competing phases. In our tests, the formation energies of CoSb, Co₂P, Zr₂Co, HfCo₂, FeGe, FeSi and Cr₃Si lay about 0.1 to 0.2 eV per atom above measured ones, but those of Pt's alloys with Cr or Fe (CrPt₃, FePt, FePt₃ and Fe₃Pt) lay about as far below.", "r²SCAN can give a metal moments that are too large, or that the real one lacks, and can choose the wrong order."], "structure": {"cell": {"a": 4.944, "b": 8.61, "c": 8.709}, "sites": [["Y", "2a", 0, 0, 0], ["Fe", "4j", 0.5, 0, 0.2315], ["Fe", "8k", 0.25, 0.25, 0.25], ["Zn", "4g", 0, 0.3506, 0], ["Zn", "4h", 0, 0.2935, 0.5], ["Zn", "4i", 0, 0, 0.3447]], "relaxed_in": "r²SCAN", "before_relaxation": {"source": "a calculated one from the Alexandria database", "space_group": "Immm", "cell": {"a": 4.937, "b": 8.578, "c": 8.681}, "sites": [["Y", "2a", 0, 0, 0], ["Fe", "4j", 0.5, 0, 0.2287], ["Fe", "8k", 0.25, 0.25, 0.25], ["Zn", "4g", 0, 0.3501, 0], ["Zn", "4h", 0, 0.2946, 0.5], ["Zn", "4i", 0, 0, 0.3404]]}}, "values": {"formation_energy_eV_per_atom": -0.027, "energy_above_hull_meV_per_atom": 146, "cohesive_energy_eV_per_atom": 3.18, "band_gap_eV": 0.0, "states_at_fermi_level_per_eV_per_atom": 0.63, "unenhanced_sommerfeld_coefficient_mJ_per_K2_per_mol_of_atoms": 1.49, "density_g_per_cm3": 7.31, "volume_Å3_per_atom": 14.26, "magnetic_order": "antiferromagnetic", "kind_of_order_is_decided_in_this_method": true, "net_moment_μB_per_formula_unit": 0.0, "dimensions_of_bonding": 3, "is_polar": false, "nearest_neighbours_Å": {"Fe–Fe": 2.47, "Fe–Zn": 2.53, "Zn–Zn": 2.57, "Y–Zn": 3.0}, "neighbours": {"Y": "8 Zn (2 at 3.00, 2 at 3.02 and 4 at 3.04 Å) and 12 Fe (4 at 3.19 and 8 at 3.30 Å)", "Fe1": "4 Fe at 2.49 Å, 6 Zn (2 at 2.66, 2 at 2.67 and 2 at 2.69 Å) and 2 Y at 3.19 Å [distorted icosahedron]", "Fe2": "4 Fe (2 at 2.47 and 2 at 2.49 Å), 6 Zn (2 at 2.53, 2 at 2.62 and 2 at 2.65 Å) and 2 Y at 3.30 Å [icosahedron]", "Zn1": "7 Zn (1 at 2.57, 2 at 2.77 and 4 at 3.10 Å), 6 Fe (4 at 2.65 and 2 at 2.67 Å) and 1 Y at 3.02 Å", "Zn2": "6 Fe (4 at 2.53 and 2 at 2.69 Å), 4 Zn (2 at 2.77 and 2 at 2.87 Å) and 2 Y at 3.04 Å [distorted icosahedron]", "Zn3": "6 Fe (4 at 2.62 and 2 at 2.66 Å), 7 Zn (1 at 2.70, 2 at 2.87 and 4 at 3.10 Å) and 1 Y at 3.00 Å"}, "lowest_mixture_of_other_formulas": [{"formula": "Fe", "share_of_atoms": 0.462}, {"formula": "Y3Zn22", "space_group": "I4_1/amd", "share_of_atoms": 0.275, "formation_energy_eV_per_atom": -0.3, "structure_is_by_analogy": true}, {"formula": "YZn5", "space_group": "P6/mmm", "share_of_atoms": 0.264, "formation_energy_eV_per_atom": -0.345, "structure_is_from": "the Materials Project"}], "energy_above_that_mixture_meV_per_atom": 146}, "run_times": {"relaxation_and_ground_state": ["The learned potential PET-OMat, first guess at the structure, which DFT may not use (13 atoms): 10 s on 4 vCPUs (AMD EPYC).", "r²SCAN single point, 6 runs (13 atoms): from 11 s (160 k-points, light settings) to 61 s (160 k-points, spin-polarised, light settings) on 4 vCPUs (Intel Xeon), summing to 2.6 min.", "r²SCAN single point, 17 runs (spin-polarised): from 14 s (13 atoms, 160 k-points, light settings) to 62 s (26 atoms, 250 k-points) on 16 vCPUs, summing to 8.9 min.", "r²SCAN relaxation, 4 runs (spin-polarised): from 22 s (13 atoms, 256 k-points, 6 steps) to 69 s (26 atoms, 108 k-points, 5 steps) on 16 vCPUs (Intel Xeon), summing to 3.5 min.", "r²SCAN single point with band energies (26 atoms, 250 k-points, bands at 116 k-points, spin-polarised): 1.9 min on 16 vCPUs (Intel Xeon).", "Together these used 4.0 vCPU-hours."]}}